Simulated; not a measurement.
{"formula": "Y2(CN2)3", "space_group": "R-3c", "property": "relaxed structure and formation energy", "method": {"name": "r²SCAN", "program": "dft", "known_error": "On compounds other than oxides and halides in our tests, it missed measured formation enthalpies by 0.06 eV per atom and volumes by 1.6% on average. Its competing phases and elements may have used any of our builds. Put on one zero, their energies agreed within 0.13 meV per atom in nine of ten, but about one magnetic run in fifty ended in another state."}, "notes": ["A learned potential took the relaxation's first steps, and DFT finished it. No distortion of lower symmetry was looked for, except any that an order of spins or orbitals brings, so the crystal may be unstable against one.", "The hull is built from a list of measured and predicted phases of these elements, in the same method. Most of those were relaxed by a learned potential and then loosely by DFT, which in a few left the potential's cell as it was.", "In our tests the cohesive energies of 22 transition metals missed by 0.4 eV per atom on average, and a compound carries its elements' errors in proportion.", "The formation energy is relative to hcp Y (ferromagnetic in r²SCAN, unlike the real metal; the moments lower that metal by about 40 meV per Y atom), graphite and N₂ molecules.", "The relaxed crystal is itself among the listed phases, one from the Materials Project.", "The gap in r²SCAN is typically 20 to 30% too narrow, by our tests."], "structure": {"cell": {"a": 6.451, "c": 29.738}, "sites": [["Y", "12c", 0, 0, 0.1635], ["C", "18e", 0.2926, 0, 0.25], ["N", "36f", 0.0065, 0.4143, 0.9553]], "relaxed_in": "r²SCAN", "before_relaxation": {"source": "a calculated one from the Materials Project", "space_group": "R-3c", "cell": {"a": 6.516, "c": 29.873}, "sites": [["Y", "12c", 0, 0, 0.1635], ["C", "18e", 0.2927, 0, 0.25], ["N", "36f", 0.0061, 0.4145, 0.9554]]}}, "values": {"formation_energy_eV_per_atom": -0.928, "energy_above_hull_meV_per_atom": 7, "cohesive_energy_eV_per_atom": 6.37, "band_gap_eV": 4.4, "gap_is_direct": false, "least_direct_gap_eV": 4.49, "density_g_per_cm3": 2.77, "volume_Å3_per_atom": 16.24, "magnetic_order": "none", "dimensions_of_bonding": 3, "is_polar": false, "nearest_neighbours_Å": {"C–N": 1.22, "Y–N": 2.34}, "neighbours": {"Y": "6 N (3 at 2.34 and 3 at 2.39 Å)", "C": "2 N at 1.22 Å (178° apart)", "N": "1 C at 1.22 Å and 2 Y at 2.34 and 2.39 Å"}, "shortest_distances_of_other_pairs_Å": {"Y–Y": 3.73}, "lowest_mixture_of_other_formulas": [{"formula": "N2", "space_group": "Pa-3", "share_of_atoms": 0.364, "formation_energy_eV_per_atom": -0.016, "structure_is_from": "the Materials Project"}, {"formula": "YN", "space_group": "Fm-3m", "share_of_atoms": 0.364, "formation_energy_eV_per_atom": -1.959, "structure_is_from": "the Materials Project"}, {"formula": "C", "share_of_atoms": 0.273}], "energy_above_that_mixture_meV_per_atom": -210}, "notes_on_the_results": {"notes": ["Through its 6 N, Y shares edges with 3 Y. That count leaves out C.", "The crystal lies 7 meV per atom above another structure of this formula, one built by analogy with a form of Tm₂C₃N₆, in space group C2/m. That structure has a formation energy of −0.935 eV per atom and 12.8 Å³ per atom, and is listed with 11 atoms in its primitive cell. On its own mesh of k-points, that structure's gap is 2.8 eV in r²SCAN.", "No moments survive from a start with parallel spins.", "The band gap is indirect, from a point near k = (0.14, 0.43, 1) to a point near k = (0.21, 0, 0.5). The least direct gap lies at a point near k = (0.17, 0, 0.67). Here k is in the reciprocal axes of the conventional cell."]}, "run_times": {"relaxation_and_ground_state": ["The learned potential PET-MAD, first guess at the structure, which DFT may not use (22 atoms): 16 s on 4 vCPUs (Intel Xeon).", "r²SCAN single point, 2 runs (22 atoms): 10 s (36 k-points, spin-polarised) and 12 s (108 k-points) on 4 vCPUs (AMD EPYC).", "r²SCAN relaxation (22 atoms, 36 k-points, 6 steps): 8 s on 16 vCPUs (Intel Xeon).", "r²SCAN single point with band energies, 3 runs (22 atoms, 36 k-points): from 6 s (bands at 26 k-points) to 8 s (bands at 58 k-points) on 16 vCPUs (AMD EPYC), summing to 21 s.", "Together these used 10 vCPU-minutes."]}}